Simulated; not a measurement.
{"material": "amorphous Dy₀.₇La₀.₃O₁.₅ on 4H-SiC", "family": "amorphous insulators on GaN and silicon carbide", "design": {"channel": "4H-SiC", "host": "Dy", "guest": "La", "share": 0.3, "nitrogen": 0}, "what": "one periodic stack of partly crystallised Dy₀.₇La₀.₃O₁.₅ and 4H-SiC(0001), with two interfaces", "formula": "Dy25La11C120H24O66Si120", "method": "Quenched from the melt with the learned potential PET-MAD, and partly relaxed in r²SCAN (our DFT code) with the channel's inner planes held. The barriers use this stack's line-up, HSE06 edges for the channel, and dielectric-dependent PBE0 edges for the vibrating glass. The channel is two mirrored halves, whose backs are capped with hydrogen and face each other across a gap.", "check_against_measurements": {"summary": "Barriers for holes were compared with 18 photoemission values from three groups, mostly of simple oxides on GaN. A change of insulator within one group's values was 0.63 eV off, against 1.03 eV for predicting no change, but among the metal oxides alone it was hardly better than predicting no change. Barriers for electrons failed the same check (1.6 eV off, no better than no change), and oxynitrides, the interface's own dipole and the other properties are unchecked.", "properties": {"barrier for holes": {"bar": "missed, with an error in a change of 0.63 eV, where 0.5 was allowed and predicting no change gives 1.03", "least_change_taken_as_resolved": "0.65 eV"}}, "failed": {"barrier for electrons": "an error in a change of 1.63 eV, against a bar of 0.50 and 1.60 for predicting no change"}}, "known_limit": "Against 12 measured cases on GaN and SiC, ten of this method's conduction edges were within about 0.8 eV, as often high as low. MgO's was about 3 eV too low, and that of an oxide of Al and Ti 1.5 eV too high. So a change in the barrier for electrons between insulators was no better than predicting none. Where our DFT code holds a lanthanide's 4f shell in the core, it uses pslibrary's PAW files with an added f projector. That projector was set by agreement with VASP, so a repeat in VASP isn't wholly independent.", "caveats": ["The learned potential treated Dy as Y. DFT has Dy with its 4f shell in the core, so the edges leave out any 4f levels.", "By our own rule, a cell is partly crystallised if its cations' strongest Bragg peak is over half a perfect crystal's. Glassy ones have 0.15 to 0.4 of it, and some lie between.", "The hybrid's gaps of these glasses can miss those of real films by about 2 eV either way. Silica's is 9.9 eV against a measured 8.9 (Afanas'ev and Stesmans, 2000), and MgO's barriers on GaN are 2.3 eV for holes and 0.1 for electrons, against a measured 1.2 and 2.8 (Supardan and colleagues, 2019)."], "caution": "Some of these results are doubtful; see the notes after them.", "quench_ps": 13.8, "partly_crystallised": true, "strongest_bragg_peak_of_the_cations": 0.659, "barriers_ev": {"electrons": 0.088, "holes": 2.242}, "r2scan_gap_at_one_k_point_ev": 1.472, "largest_force_left_ev_angstrom": 0.079, "structure_from_learned_potential": {"lattice_angstrom": [[9.228, 5.328, 0.0], [-9.228, 5.328, 0.0], [0.0, 0.0, 45.492]], "sites_fractional": [["Si", 0.9998, 0.4975, 0.6024], ["Si", 0.1665, 0.8306, 0.6037], ["Si", 0.0005, 0.9953, 0.6015], ["Si", 0.1721, 0.3368, 0.6032], ["Si", 0.3377, 0.6692, 0.6036], ["Si", 0.3356, 0.1659, 0.6031], ["Si", 0.5068, 0.503, 0.6042], ["Si", 0.6708, 0.8379, 0.603], ["Si", 0.5009, 0.0013, 0.6025], ["Si", 0.6705, 0.3312, 0.6034], ["Si", 0.8358, 0.6674, 0.6023], ["Si", 0.8387, 0.1673, 0.6014], ["C", 0.1688, 0.6662, 0.5895], ["C", 0.3323, 0.9984, 0.589], ["C", 0.1686, 0.1673, 0.5895], ["C", 0.3389, 0.5022, 0.5898], ["C", 0.5021, 0.8349, 0.589], ["C", 0.5031, 0.334, 0.5899], ["C", 0.6692, 0.6687, 0.5892], ["C", 0.8367, 0.0003, 0.588], ["C", 0.6696, 0.1661, 0.5887], ["C", 0.834, 0.4992, 0.5887], ["C", 0.0027, 0.8312, 0.5883], ["C", 0.005, 0.3344, 0.5884], ["Si", 0.1672, 0.6669, 0.5476], ["Si", 0.3327, 0.9994, 0.5474], ["Si", 0.167, 0.167, 0.5474], ["Si", 0.3345, 0.5004, 0.5477], ["Si", 0.5001, 0.8335, 0.5474], ["Si", 0.5006, 0.3337, 0.5477], ["Si", 0.6666, 0.6667, 0.5475], ["Si", 0.8336, 0.9998, 0.5468], ["Si", 0.667, 0.1666, 0.5472], ["Si", 0.8331, 0.4997, 0.5473], ["Si", 0.0006, 0.8328, 0.547], ["Si", 0.0011, 0.3335, 0.547], ["C", 0.1667, 0.5, 0.5333], ["C", 0.3333, 0.8333, 0.5333], ["C", 0.1667, 1.0, 0.5333], ["C", 0.3333, 0.3333, 0.5333], ["C", 0.5, 0.6667, 0.5333], ["C", 0.5, 0.1667, 0.5333], ["C", 0.6667, 0.5, 0.5333], ["C", 0.8333, 0.8333, 0.5333], ["C", 0.6667, 1.0, 0.5333], ["C", 0.8333, 0.3333, 0.5333], ["C", 0.0, 0.6667, 0.5333], ["C", 0.0, 0.1667, 0.5333], ["Si", 0.1667, 0.5, 0.4917], ["Si", 0.3333, 0.8333, 0.4917], ["Si", 0.1667, 1.0, 0.4917], ["Si", 0.3333, 0.3333, 0.4917], ["Si", 0.5, 0.6667, 0.4917], ["Si", 0.5, 0.1667, 0.4917], ["Si", 0.6667, 0.5, 0.4917], ["Si", 0.8333, 0.8333, 0.4917], ["Si", 0.6667, 1.0, 0.4917], ["Si", 0.8333, 0.3333, 0.4917], ["Si", 0.0, 0.6667, 0.4917], ["Si", 0.0, 0.1667, 0.4917], ["C", 0.1667, 0.6667, 0.4778], ["C", 0.3333, 0.0, 0.4778], ["C", 0.1667, 0.1667, 0.4778], ["C", 0.3333, 0.5, 0.4778], ["C", 0.5, 0.8333, 0.4778], ["C", 0.5, 0.3333, 0.4778], ["C", 0.6667, 0.6667, 0.4778], ["C", 0.8333, 0.0, 0.4778], ["C", 0.6667, 0.1667, 0.4778], ["C", 0.8333, 0.5, 0.4778], ["C", 0.0, 0.8333, 0.4778], ["C", 0.0, 0.3333, 0.4778], ["Si", 0.1667, 0.6667, 0.4363], ["Si", 0.3333, 0.0, 0.4363], ["Si", 0.1667, 0.1667, 0.4363], ["Si", 0.3333, 0.5, 0.4363], ["Si", 0.5, 0.8333, 0.4363], ["Si", 0.5, 0.3333, 0.4363], ["Si", 0.6667, 0.6667, 0.4363], ["Si", 0.8333, 0.0, 0.4363], ["Si", 0.6667, 0.1667, 0.4363], ["Si", 0.8333, 0.5, 0.4363], ["Si", 0.0, 0.8333, 0.4363], ["Si", 0.0, 0.3333, 0.4363], ["C", 1.0, 0.5, 0.4226], ["C", 0.1667, 0.8333, 0.4226], ["C", 0.0, 0.0, 0.4226], ["C", 0.1667, 0.3333, 0.4226], ["C", 0.3333, 0.6667, 0.4226], ["C", 0.3333, 0.1667, 0.4226], ["C", 0.5, 0.5, 0.4226], ["C", 0.6667, 0.8333, 0.4226], ["C", 0.5, 1.0, 0.4226], ["C", 0.6667, 0.3333, 0.4226], ["C", 0.8333, 0.6667, 0.4226], ["C", 0.8333, 0.1667, 0.4226], ["Si", 1.0, 0.5, 0.381], ["Si", 0.1667, 0.8333, 0.381], ["Si", 0.0, 0.0, 0.381], ["Si", 0.1667, 0.3333, 0.381], ["Si", 0.3333, 0.6667, 0.381], ["Si", 0.3333, 0.1667, 0.381], ["Si", 0.5, 0.5, 0.381], ["Si", 0.6667, 0.8333, 0.381], ["Si", 0.5, 1.0, 0.381], ["Si", 0.6667, 0.3333, 0.381], ["Si", 0.8333, 0.6667, 0.381], ["Si", 0.8333, 0.1667, 0.381], ["C", 0.1667, 0.6667, 0.3671], ["C", 0.3333, 0.0, 0.3671], ["C", 0.1667, 0.1667, 0.3671], ["C", 0.3333, 0.5, 0.3671], ["C", 0.5, 0.8333, 0.3671], ["C", 0.5, 0.3333, 0.3671], ["C", 0.6667, 0.6667, 0.3671], ["C", 0.8333, 0.0, 0.3671], ["C", 0.6667, 0.1667, 0.3671], ["C", 0.8333, 0.5, 0.3671], ["C", 0.0, 0.8333, 0.3671], ["C", 0.0, 0.3333, 0.3671], ["H", 0.1667, 0.6667, 0.3436], ["H", 0.3333, 0.0, 0.3436], ["H", 0.1667, 0.1667, 0.3436], ["H", 0.3333, 0.5, 0.3436], ["H", 0.5, 0.8333, 0.3436], ["H", 0.5, 0.3333, 0.3436], ["H", 0.6667, 0.6667, 0.3436], ["H", 0.8333, 0.0, 0.3436], ["H", 0.6667, 0.1667, 0.3436], ["H", 0.8333, 0.5, 0.3436], ["H", 0.0, 0.8333, 0.3436], ["H", 0.0, 0.3333, 0.3436], ["Si", 0.0027, 0.5064, 0.9983], ["Si", 0.1696, 0.8397, 0.9987], ["Si", 0.9991, 0.0022, 0.9986], ["Si", 0.1681, 0.3435, 0.9981], ["Si", 0.3381, 0.6749, 0.9998], ["Si", 0.3325, 0.1734, 0.9975], ["Si", 0.4982, 0.5048, 0.0], ["Si", 0.6671, 0.836, 0.005], ["Si", 0.5047, 0.007, 0.0006], ["Si", 0.6692, 0.3403, 0.9997], ["Si", 0.8342, 0.6701, 0.0003], ["Si", 0.8331, 0.1733, 0.0007], ["C", 0.1685, 0.6721, 0.0131], ["C", 0.3353, 0.0065, 0.0129], ["C", 0.1653, 0.172, 0.0122], ["C", 0.3331, 0.5054, 0.0139], ["C", 0.5018, 0.8391, 0.0152], ["C", 0.4998, 0.3373, 0.0132], ["C", 0.6675, 0.6688, 0.0148], ["C", 0.8355, 0.0054, 0.014], ["C", 0.6683, 0.1734, 0.0147], ["C", 0.8364, 0.5051, 0.0138], ["C", 0.0015, 0.8379, 0.0134], ["C", 0.0014, 0.3394, 0.0134], ["Si", 0.1665, 0.6674, 0.0547], ["Si", 0.3334, 0.0014, 0.0547], ["Si", 0.1666, 0.1677, 0.0543], ["Si", 0.3326, 0.5003, 0.0551], ["Si", 0.5, 0.834, 0.0562], ["Si", 0.4994, 0.3333, 0.0547], ["Si", 0.6667, 0.6666, 0.056], ["Si", 0.834, 0.0009, 0.0557], ["Si", 0.6668, 0.1682, 0.0555], ["Si", 0.8343, 0.5007, 0.0551], ["Si", 0.0008, 0.8343, 0.0549], ["Si", 0.0006, 0.3349, 0.0549], ["C", 0.1667, 0.5, 0.0691], ["C", 0.3333, 0.8333, 0.0691], ["C", 0.1667, 1.0, 0.0691], ["C", 0.3333, 0.3333, 0.0691], ["C", 0.5, 0.6667, 0.0691], ["C", 0.5, 0.1667, 0.0691], ["C", 0.6667, 0.5, 0.0691], ["C", 0.8333, 0.8333, 0.0691], ["C", 0.6667, 1.0, 0.0691], ["C", 0.8333, 0.3333, 0.0691], ["C", 0.0, 0.6667, 0.0691], ["C", 0.0, 0.1667, 0.0691], ["Si", 0.1667, 0.5, 0.1107], ["Si", 0.3333, 0.8333, 0.1107], ["Si", 0.1667, 1.0, 0.1107], ["Si", 0.3333, 0.3333, 0.1107], ["Si", 0.5, 0.6667, 0.1107], ["Si", 0.5, 0.1667, 0.1107], ["Si", 0.6667, 0.5, 0.1107], ["Si", 0.8333, 0.8333, 0.1107], ["Si", 0.6667, 1.0, 0.1107], ["Si", 0.8333, 0.3333, 0.1107], ["Si", 0.0, 0.6667, 0.1107], ["Si", 0.0, 0.1667, 0.1107], ["C", 0.1667, 0.6667, 0.1246], ["C", 0.3333, 0.0, 0.1246], ["C", 0.1667, 0.1667, 0.1246], ["C", 0.3333, 0.5, 0.1246], ["C", 0.5, 0.8333, 0.1246], ["C", 0.5, 0.3333, 0.1246], ["C", 0.6667, 0.6667, 0.1246], ["C", 0.8333, 0.0, 0.1246], ["C", 0.6667, 0.1667, 0.1246], ["C", 0.8333, 0.5, 0.1246], ["C", 0.0, 0.8333, 0.1246], ["C", 0.0, 0.3333, 0.1246], ["Si", 0.1667, 0.6667, 0.1661], ["Si", 0.3333, 0.0, 0.1661], ["Si", 0.1667, 0.1667, 0.1661], ["Si", 0.3333, 0.5, 0.1661], ["Si", 0.5, 0.8333, 0.1661], ["Si", 0.5, 0.3333, 0.1661], ["Si", 0.6667, 0.6667, 0.1661], ["Si", 0.8333, 0.0, 0.1661], ["Si", 0.6667, 0.1667, 0.1661], ["Si", 0.8333, 0.5, 0.1661], ["Si", 0.0, 0.8333, 0.1661], ["Si", 0.0, 0.3333, 0.1661], ["C", 1.0, 0.5, 0.1798], ["C", 0.1667, 0.8333, 0.1798], ["C", 0.0, 0.0, 0.1798], ["C", 0.1667, 0.3333, 0.1798], ["C", 0.3333, 0.6667, 0.1798], ["C", 0.3333, 0.1667, 0.1798], ["C", 0.5, 0.5, 0.1798], ["C", 0.6667, 0.8333, 0.1798], ["C", 0.5, 1.0, 0.1798], ["C", 0.6667, 0.3333, 0.1798], ["C", 0.8333, 0.6667, 0.1798], ["C", 0.8333, 0.1667, 0.1798], ["Si", 1.0, 0.5, 0.2214], ["Si", 0.1667, 0.8333, 0.2214], ["Si", 0.0, 0.0, 0.2214], ["Si", 0.1667, 0.3333, 0.2214], ["Si", 0.3333, 0.6667, 0.2214], ["Si", 0.3333, 0.1667, 0.2214], ["Si", 0.5, 0.5, 0.2214], ["Si", 0.6667, 0.8333, 0.2214], ["Si", 0.5, 1.0, 0.2214], ["Si", 0.6667, 0.3333, 0.2214], ["Si", 0.8333, 0.6667, 0.2214], ["Si", 0.8333, 0.1667, 0.2214], ["C", 0.1667, 0.6667, 0.2353], ["C", 0.3333, 0.0, 0.2353], ["C", 0.1667, 0.1667, 0.2353], ["C", 0.3333, 0.5, 0.2353], ["C", 0.5, 0.8333, 0.2353], ["C", 0.5, 0.3333, 0.2353], ["C", 0.6667, 0.6667, 0.2353], ["C", 0.8333, 0.0, 0.2353], ["C", 0.6667, 0.1667, 0.2353], ["C", 0.8333, 0.5, 0.2353], ["C", 0.0, 0.8333, 0.2353], ["C", 0.0, 0.3333, 0.2353], ["H", 0.1667, 0.6667, 0.2588], ["H", 0.3333, 0.0, 0.2588], ["H", 0.1667, 0.1667, 0.2588], ["H", 0.3333, 0.5, 0.2588], ["H", 0.5, 0.8333, 0.2588], ["H", 0.5, 0.3333, 0.2588], ["H", 0.6667, 0.6667, 0.2588], ["H", 0.8333, 0.0, 0.2588], ["H", 0.6667, 0.1667, 0.2588], ["H", 0.8333, 0.5, 0.2588], ["H", 0.0, 0.8333, 0.2588], ["H", 0.0, 0.3333, 0.2588], ["Dy", 0.5224, 0.4834, 0.803], ["O", 0.846, 0.5324, 0.8373], ["O", 0.336, 0.1631, 0.6393], ["O", 0.9956, 0.4873, 0.6379], ["La", 0.6416, 0.5109, 0.93], ["O", 0.0202, 0.8335, 0.8528], ["O", 0.5172, 0.5068, 0.6413], ["Dy", 0.8459, 0.4021, 0.8005], ["O", 0.681, 0.3516, 0.9641], ["O", 0.8508, 0.169, 0.6373], ["O", 0.766, 0.7902, 0.9125], ["O", 0.891, 0.1348, 0.9124], ["La", 0.6123, 0.3013, 0.8592], ["O", 0.9211, 0.2438, 0.7878], ["Dy", 0.9443, 0.2269, 0.8705], ["O", 0.6127, 0.8474, 0.8492], ["Dy", 0.7178, 0.7376, 0.7469], ["O", 0.683, 0.1849, 0.7279], ["O", 0.1523, 0.0189, 0.791], ["O", 0.3185, 0.2586, 0.8269], ["Dy", 0.8367, 0.3299, 0.9329], ["O", 0.1752, 0.2746, 0.8832], ["O", 0.5204, 0.5034, 0.7538], ["Dy", 0.3271, 0.4778, 0.8613], ["O", 0.1532, 0.0189, 0.9089], ["O", 0.49, 0.8999, 0.6912], ["Dy", 0.2141, 0.5858, 0.9295], ["O", 0.0123, 0.4344, 0.8965], ["O", 0.6748, 0.8486, 0.6385], ["Dy", 0.1269, 0.2215, 0.7992], ["O", 0.8255, 0.1689, 0.9652], ["Dy", 0.288, 0.4734, 0.7408], ["O", 0.6366, 0.2985, 0.907], ["La", 0.9652, 0.7781, 0.8029], ["O", 0.1618, 0.8261, 0.6407], ["O", 0.7021, 0.9333, 0.7579], ["Dy", 0.356, 0.3313, 0.6717], ["O", 0.8634, 0.0995, 0.6976], ["Dy", 0.4171, 0.831, 0.8722], ["O", 0.3934, 0.106, 0.7529], ["La", 0.6839, 0.1338, 0.6739], ["O", 0.8132, 0.4791, 0.7573], ["La", 0.9611, 0.8211, 0.6791], ["O", 0.4472, 0.9194, 0.7984], ["Dy", 0.9025, 0.2134, 0.739], ["O", 0.1768, 0.1086, 0.6908], ["O", 0.7673, 0.2205, 0.8406], ["La", 0.1447, 0.5748, 0.6739], ["O", 0.3553, 0.6937, 0.9648], ["O", 0.2145, 0.7679, 0.9035], ["Dy", 0.5293, 0.7211, 0.6717], ["O", 0.8732, 0.6119, 0.9039], ["O", 0.1867, 0.8544, 0.7081], ["Dy", 0.5916, 0.3246, 0.7424], ["O", 0.1691, 0.8462, 0.9629], ["O", 0.5503, 0.5117, 0.8545], ["O", 0.5316, 0.3249, 0.6955], ["O", 0.0057, 0.5047, 0.9621], ["Dy", 0.3831, 0.0946, 0.8037], ["Dy", 0.3229, 0.9847, 0.6692], ["Dy", 0.174, 0.0686, 0.8615], ["O", 0.9546, 0.8144, 0.7461], ["O", 0.3025, 0.4778, 0.7985], ["O", 0.5897, 0.3111, 0.7982], ["O", 0.3117, 0.6847, 0.7508], ["O", 0.9248, 0.5926, 0.6928], ["O", 0.4953, 0.0091, 0.6382], ["Dy", 0.167, 0.0329, 0.7389], ["O", 0.5029, 0.5167, 0.965], ["Dy", 0.0251, 0.627, 0.738], ["Dy", 0.0298, 0.6276, 0.8711], ["O", 0.0629, 0.6304, 0.789], ["O", 0.1802, 0.3407, 0.64], ["Dy", 0.7125, 0.4981, 0.6696], ["O", 0.323, 0.1755, 0.9616], ["La", 0.3773, 0.0238, 0.9294], ["O", 0.1375, 0.2279, 0.7501], ["O", 0.3883, 0.6237, 0.8971], ["Dy", 0.9897, 0.808, 0.9315], ["Dy", 0.1154, 0.1795, 0.9317], ["O", 0.9839, 0.9935, 0.9625], ["O", 0.8385, 0.6704, 0.6382], ["Dy", 0.0141, 0.1509, 0.6637], ["La", 0.6888, 0.9359, 0.9371], ["O", 0.2374, 0.6317, 0.8467], ["O", 0.6767, 0.326, 0.6394], ["O", 0.9943, 0.9801, 0.6375], ["O", 0.7201, 0.7115, 0.7985], ["O", 0.5456, 0.9724, 0.9064], ["O", 0.0624, 0.441, 0.7237], ["O", 0.3426, 0.5126, 0.694], ["La", 0.7171, 0.002, 0.8102], ["La", 0.7529, 0.7441, 0.8644], ["O", 0.7065, 0.6996, 0.6969], ["O", 0.5181, 0.0053, 0.9654], ["O", 0.3826, 0.0554, 0.8543], ["O", 0.827, 0.6693, 0.9648], ["La", 0.4825, 0.9349, 0.7417], ["Dy", 0.2813, 0.6776, 0.7993], ["O", 0.9763, 0.0867, 0.8368], ["O", 0.3416, 0.6701, 0.6398], ["O", 0.1695, 0.3583, 0.9621]]}, "structure_after_r2scan": {"lattice_angstrom": [[9.228, 5.328, 0.0], [-9.228, 5.328, 0.0], [0.0, 0.0, 45.492]], "sites_fractional": [["Si", 0.9987, 0.4957, 0.6023], ["Si", 0.1643, 0.8281, 0.6033], ["Si", 0.9985, 0.9934, 0.6015], ["Si", 0.17, 0.3336, 0.603], ["Si", 0.3354, 0.6655, 0.603], ["Si", 0.3332, 0.1634, 0.6025], ["Si", 0.5044, 0.4996, 0.6038], ["Si", 0.6685, 0.836, 0.603], ["Si", 0.4973, 0.9978, 0.602], ["Si", 0.6686, 0.3273, 0.603], ["Si", 0.8332, 0.6642, 0.6022], ["Si", 0.8371, 0.1651, 0.6014], ["C", 0.1673, 0.6641, 0.5894], ["C", 0.3302, 0.9962, 0.5887], ["C", 0.1664, 0.1646, 0.5892], ["C", 0.3369, 0.499, 0.5895], ["C", 0.5, 0.8324, 0.5889], ["C", 0.5018, 0.3315, 0.5897], ["C", 0.6672, 0.6668, 0.5894], ["C", 0.8349, 0.9982, 0.5881], ["C", 0.6677, 0.1626, 0.5886], ["C", 0.8325, 0.4969, 0.5888], ["C", 0.0003, 0.829, 0.5885], ["C", 0.0031, 0.3324, 0.5885], ["Si", 0.1669, 0.6665, 0.5475], ["Si", 0.3323, 0.9989, 0.5472], ["Si", 0.1664, 0.1664, 0.5474], ["Si", 0.3341, 0.4998, 0.5475], ["Si", 0.4999, 0.8331, 0.5473], ["Si", 0.5004, 0.3333, 0.5476], ["Si", 0.6663, 0.6665, 0.5475], ["Si", 0.8333, 0.9995, 0.5469], ["Si", 0.6668, 0.1659, 0.5471], ["Si", 0.8329, 0.4993, 0.5473], ["Si", 0.0002, 0.8324, 0.547], ["Si", 0.0008, 0.3332, 0.5471], ["C", 0.1667, 0.5, 0.5333], ["C", 0.3333, 0.8333, 0.5333], ["C", 0.1667, 1.0, 0.5333], ["C", 0.3333, 0.3333, 0.5333], ["C", 0.5, 0.6667, 0.5333], ["C", 0.5, 0.1667, 0.5333], ["C", 0.6667, 0.5, 0.5333], ["C", 0.8333, 0.8333, 0.5333], ["C", 0.6667, 1.0, 0.5333], ["C", 0.8333, 0.3333, 0.5333], ["C", 0.0, 0.6667, 0.5333], ["C", 0.0, 0.1667, 0.5333], ["Si", 0.1667, 0.5, 0.4917], ["Si", 0.3333, 0.8333, 0.4917], ["Si", 0.1667, 1.0, 0.4917], ["Si", 0.3333, 0.3333, 0.4917], ["Si", 0.5, 0.6667, 0.4917], ["Si", 0.5, 0.1667, 0.4917], ["Si", 0.6667, 0.5, 0.4917], ["Si", 0.8333, 0.8333, 0.4917], ["Si", 0.6667, 1.0, 0.4917], ["Si", 0.8333, 0.3333, 0.4917], ["Si", 0.0, 0.6667, 0.4917], ["Si", 0.0, 0.1667, 0.4917], ["C", 0.1667, 0.6667, 0.4778], ["C", 0.3333, 0.0, 0.4778], ["C", 0.1667, 0.1667, 0.4778], ["C", 0.3333, 0.5, 0.4778], ["C", 0.5, 0.8333, 0.4778], ["C", 0.5, 0.3333, 0.4778], ["C", 0.6667, 0.6667, 0.4778], ["C", 0.8333, 0.0, 0.4778], ["C", 0.6667, 0.1667, 0.4778], ["C", 0.8333, 0.5, 0.4778], ["C", 0.0, 0.8333, 0.4778], ["C", 0.0, 0.3333, 0.4778], ["Si", 0.1667, 0.6667, 0.4363], ["Si", 0.3333, 0.0, 0.4363], ["Si", 0.1667, 0.1667, 0.4363], ["Si", 0.3333, 0.5, 0.4363], ["Si", 0.5, 0.8333, 0.4363], ["Si", 0.5, 0.3333, 0.4363], ["Si", 0.6667, 0.6667, 0.4363], ["Si", 0.8333, 0.0, 0.4363], ["Si", 0.6667, 0.1667, 0.4363], ["Si", 0.8333, 0.5, 0.4363], ["Si", 0.0, 0.8333, 0.4363], ["Si", 0.0, 0.3333, 0.4363], ["C", 1.0, 0.5, 0.4226], ["C", 0.1667, 0.8333, 0.4226], ["C", 0.0, 0.0, 0.4226], ["C", 0.1667, 0.3333, 0.4226], ["C", 0.3333, 0.6667, 0.4226], ["C", 0.3333, 0.1667, 0.4226], ["C", 0.5, 0.5, 0.4226], ["C", 0.6667, 0.8333, 0.4226], ["C", 0.5, 1.0, 0.4226], ["C", 0.6667, 0.3333, 0.4226], ["C", 0.8333, 0.6667, 0.4226], ["C", 0.8333, 0.1667, 0.4226], ["Si", 1.0, 0.5, 0.381], ["Si", 0.1667, 0.8333, 0.381], ["Si", 0.0, 0.0, 0.381], ["Si", 0.1667, 0.3333, 0.381], ["Si", 0.3333, 0.6667, 0.381], ["Si", 0.3333, 0.1667, 0.381], ["Si", 0.5, 0.5, 0.381], ["Si", 0.6667, 0.8333, 0.381], ["Si", 0.5, 1.0, 0.381], ["Si", 0.6667, 0.3333, 0.381], ["Si", 0.8333, 0.6667, 0.381], ["Si", 0.8333, 0.1667, 0.381], ["C", 0.1667, 0.6667, 0.3671], ["C", 0.3333, 0.0, 0.3671], ["C", 0.1667, 0.1667, 0.3671], ["C", 0.3333, 0.5, 0.3671], ["C", 0.5, 0.8333, 0.3671], ["C", 0.5, 0.3333, 0.3671], ["C", 0.6667, 0.6667, 0.3671], ["C", 0.8333, 0.0, 0.3671], ["C", 0.6667, 0.1667, 0.3671], ["C", 0.8333, 0.5, 0.3671], ["C", 0.0, 0.8333, 0.3671], ["C", 0.0, 0.3333, 0.3671], ["H", 0.1667, 0.6667, 0.3436], ["H", 0.3333, 0.0, 0.3436], ["H", 0.1667, 0.1667, 0.3436], ["H", 0.3333, 0.5, 0.3436], ["H", 0.5, 0.8333, 0.3436], ["H", 0.5, 0.3333, 0.3436], ["H", 0.6667, 0.6667, 0.3436], ["H", 0.8333, 0.0, 0.3436], ["H", 0.6667, 0.1667, 0.3436], ["H", 0.8333, 0.5, 0.3436], ["H", 0.0, 0.8333, 0.3436], ["H", 0.0, 0.3333, 0.3436], ["Si", 0.9988, 0.5016, 0.9982], ["Si", 0.1662, 0.8352, 0.9984], ["Si", 0.9968, 0.9971, 0.9983], ["Si", 0.165, 0.3383, 0.9975], ["Si", 0.3343, 0.6699, 0.9993], ["Si", 0.3308, 0.1703, 0.9972], ["Si", 0.4949, 0.5024, 0.0001], ["Si", 0.6652, 0.8328, 0.0098], ["Si", 0.5025, 0.0054, 0.0], ["Si", 0.6665, 0.338, 0.9998], ["Si", 0.8324, 0.667, 0.0002], ["Si", 0.8306, 0.1706, 0.9995], ["C", 0.166, 0.6685, 0.0126], ["C", 0.333, 0.003, 0.0124], ["C", 0.1629, 0.1681, 0.0116], ["C", 0.3297, 0.5017, 0.0136], ["C", 0.4993, 0.836, 0.0145], ["C", 0.4976, 0.3353, 0.0129], ["C", 0.6655, 0.666, 0.0149], ["C", 0.8331, 0.0025, 0.0133], ["C", 0.6664, 0.1708, 0.0141], ["C", 0.8342, 0.5024, 0.0137], ["C", 0.9993, 0.8344, 0.0133], ["C", 0.9988, 0.3352, 0.0129], ["Si", 0.1658, 0.6662, 0.0545], ["Si", 0.3332, 0.0012, 0.0544], ["Si", 0.1664, 0.1669, 0.0541], ["Si", 0.3313, 0.4991, 0.0549], ["Si", 0.4989, 0.8334, 0.0565], ["Si", 0.4988, 0.3328, 0.0546], ["Si", 0.6664, 0.6655, 0.0566], ["Si", 0.8343, 0.0012, 0.0561], ["Si", 0.6667, 0.1683, 0.0552], ["Si", 0.8343, 0.5004, 0.055], ["Si", 0.0008, 0.8336, 0.0548], ["Si", 0.9999, 0.3343, 0.0546], ["C", 0.1667, 0.5, 0.0691], ["C", 0.3333, 0.8333, 0.0691], ["C", 0.1667, 1.0, 0.0691], ["C", 0.3333, 0.3333, 0.0691], ["C", 0.5, 0.6667, 0.0691], ["C", 0.5, 0.1667, 0.0691], ["C", 0.6667, 0.5, 0.0691], ["C", 0.8333, 0.8333, 0.0691], ["C", 0.6667, 1.0, 0.0691], ["C", 0.8333, 0.3333, 0.0691], ["C", 0.0, 0.6667, 0.0691], ["C", 0.0, 0.1667, 0.0691], ["Si", 0.1667, 0.5, 0.1107], ["Si", 0.3333, 0.8333, 0.1107], ["Si", 0.1667, 1.0, 0.1107], ["Si", 0.3333, 0.3333, 0.1107], ["Si", 0.5, 0.6667, 0.1107], ["Si", 0.5, 0.1667, 0.1107], ["Si", 0.6667, 0.5, 0.1107], ["Si", 0.8333, 0.8333, 0.1107], ["Si", 0.6667, 1.0, 0.1107], ["Si", 0.8333, 0.3333, 0.1107], ["Si", 0.0, 0.6667, 0.1107], ["Si", 0.0, 0.1667, 0.1107], ["C", 0.1667, 0.6667, 0.1246], ["C", 0.3333, 0.0, 0.1246], ["C", 0.1667, 0.1667, 0.1246], ["C", 0.3333, 0.5, 0.1246], ["C", 0.5, 0.8333, 0.1246], ["C", 0.5, 0.3333, 0.1246], ["C", 0.6667, 0.6667, 0.1246], ["C", 0.8333, 0.0, 0.1246], ["C", 0.6667, 0.1667, 0.1246], ["C", 0.8333, 0.5, 0.1246], ["C", 0.0, 0.8333, 0.1246], ["C", 0.0, 0.3333, 0.1246], ["Si", 0.1667, 0.6667, 0.1661], ["Si", 0.3333, 0.0, 0.1661], ["Si", 0.1667, 0.1667, 0.1661], ["Si", 0.3333, 0.5, 0.1661], ["Si", 0.5, 0.8333, 0.1661], ["Si", 0.5, 0.3333, 0.1661], ["Si", 0.6667, 0.6667, 0.1661], ["Si", 0.8333, 0.0, 0.1661], ["Si", 0.6667, 0.1667, 0.1661], ["Si", 0.8333, 0.5, 0.1661], ["Si", 0.0, 0.8333, 0.1661], ["Si", 0.0, 0.3333, 0.1661], ["C", 1.0, 0.5, 0.1798], ["C", 0.1667, 0.8333, 0.1798], ["C", 0.0, 0.0, 0.1798], ["C", 0.1667, 0.3333, 0.1798], ["C", 0.3333, 0.6667, 0.1798], ["C", 0.3333, 0.1667, 0.1798], ["C", 0.5, 0.5, 0.1798], ["C", 0.6667, 0.8333, 0.1798], ["C", 0.5, 1.0, 0.1798], ["C", 0.6667, 0.3333, 0.1798], ["C", 0.8333, 0.6667, 0.1798], ["C", 0.8333, 0.1667, 0.1798], ["Si", 1.0, 0.5, 0.2214], ["Si", 0.1667, 0.8333, 0.2214], ["Si", 0.0, 0.0, 0.2214], ["Si", 0.1667, 0.3333, 0.2214], ["Si", 0.3333, 0.6667, 0.2214], ["Si", 0.3333, 0.1667, 0.2214], ["Si", 0.5, 0.5, 0.2214], ["Si", 0.6667, 0.8333, 0.2214], ["Si", 0.5, 1.0, 0.2214], ["Si", 0.6667, 0.3333, 0.2214], ["Si", 0.8333, 0.6667, 0.2214], ["Si", 0.8333, 0.1667, 0.2214], ["C", 0.1667, 0.6667, 0.2353], ["C", 0.3333, 0.0, 0.2353], ["C", 0.1667, 0.1667, 0.2353], ["C", 0.3333, 0.5, 0.2353], ["C", 0.5, 0.8333, 0.2353], ["C", 0.5, 0.3333, 0.2353], ["C", 0.6667, 0.6667, 0.2353], ["C", 0.8333, 0.0, 0.2353], ["C", 0.6667, 0.1667, 0.2353], ["C", 0.8333, 0.5, 0.2353], ["C", 0.0, 0.8333, 0.2353], ["C", 0.0, 0.3333, 0.2353], ["H", 0.1667, 0.6667, 0.2588], ["H", 0.3333, 0.0, 0.2588], ["H", 0.1667, 0.1667, 0.2588], ["H", 0.3333, 0.5, 0.2588], ["H", 0.5, 0.8333, 0.2588], ["H", 0.5, 0.3333, 0.2588], ["H", 0.6667, 0.6667, 0.2588], ["H", 0.8333, 0.0, 0.2588], ["H", 0.6667, 0.1667, 0.2588], ["H", 0.8333, 0.5, 0.2588], ["H", 0.0, 0.8333, 0.2588], ["H", 0.0, 0.3333, 0.2588], ["Dy", 0.4951, 0.4517, 0.8024], ["O", 0.8188, 0.4969, 0.8384], ["O", 0.3306, 0.1589, 0.6386], ["O", 0.9958, 0.4879, 0.6379], ["La", 0.6276, 0.4975, 0.9305], ["O", 0.9911, 0.8046, 0.8536], ["O", 0.513, 0.5009, 0.6411], ["Dy", 0.8217, 0.3727, 0.8001], ["O", 0.6759, 0.3475, 0.9641], ["O", 0.8497, 0.1654, 0.6375], ["O", 0.7435, 0.7631, 0.9117], ["O", 0.8683, 0.1015, 0.9102], ["La", 0.5902, 0.2748, 0.859], ["O", 0.8942, 0.2125, 0.7866], ["Dy", 0.92, 0.1996, 0.8692], ["O", 0.5751, 0.8122, 0.8467], ["Dy", 0.695, 0.7047, 0.7461], ["O", 0.6581, 0.1515, 0.7266], ["O", 0.1302, 0.9931, 0.7902], ["O", 0.2988, 0.2309, 0.8247], ["Dy", 0.8231, 0.3242, 0.9326], ["O", 0.151, 0.2501, 0.8808], ["O", 0.4981, 0.4732, 0.753], ["Dy", 0.3038, 0.4605, 0.8616], ["O", 0.1386, 0.0063, 0.9084], ["O", 0.4709, 0.8731, 0.69], ["Dy", 0.2012, 0.574, 0.9305], ["O", 0.9929, 0.4067, 0.8956], ["O", 0.6693, 0.847, 0.6388], ["Dy", 0.1029, 0.1945, 0.7983], ["O", 0.824, 0.1623, 0.9638], ["Dy", 0.2641, 0.4483, 0.74], ["O", 0.609, 0.2717, 0.907], ["La", 0.9432, 0.7532, 0.8026], ["O", 0.1583, 0.823, 0.6405], ["O", 0.6579, 0.8832, 0.7577], ["Dy", 0.3527, 0.3242, 0.671], ["O", 0.8516, 0.073, 0.6976], ["Dy", 0.3884, 0.8128, 0.8708], ["O", 0.3726, 0.0829, 0.7523], ["La", 0.6708, 0.1062, 0.6725], ["O", 0.7979, 0.4411, 0.7553], ["La", 0.9491, 0.8111, 0.6785], ["O", 0.4189, 0.8911, 0.7969], ["Dy", 0.8839, 0.1986, 0.7374], ["O", 0.1728, 0.0999, 0.6905], ["O", 0.7399, 0.1884, 0.8394], ["La", 0.1471, 0.5796, 0.6732], ["O", 0.3517, 0.6893, 0.9641], ["O", 0.1901, 0.7467, 0.9031], ["Dy", 0.5228, 0.7046, 0.6705], ["O", 0.8598, 0.578, 0.9073], ["O", 0.1785, 0.8456, 0.7078], ["Dy", 0.5718, 0.2963, 0.7411], ["O", 0.1619, 0.8376, 0.9624], ["O", 0.5236, 0.4849, 0.8543], ["O", 0.5241, 0.3056, 0.6941], ["O", 0.9981, 0.4962, 0.9618], ["Dy", 0.3612, 0.0695, 0.8027], ["Dy", 0.3137, 0.9839, 0.6687], ["Dy", 0.1492, 0.0417, 0.8607], ["O", 0.9355, 0.7874, 0.7462], ["O", 0.2783, 0.4521, 0.7966], ["O", 0.5693, 0.2852, 0.7971], ["O", 0.2662, 0.6531, 0.7495], ["O", 0.9189, 0.5828, 0.6927], ["O", 0.4855, 0.0019, 0.6379], ["Dy", 0.1484, 0.0098, 0.7383], ["O", 0.5009, 0.5225, 0.9652], ["Dy", 0.011, 0.6023, 0.7377], ["Dy", 0.0051, 0.5996, 0.8714], ["O", 0.0359, 0.6011, 0.7897], ["O", 0.1782, 0.3346, 0.6398], ["Dy", 0.7095, 0.4844, 0.6693], ["O", 0.3234, 0.1708, 0.9612], ["La", 0.3663, 0.0164, 0.9294], ["O", 0.1149, 0.2039, 0.7496], ["O", 0.366, 0.6046, 0.8969], ["Dy", 0.9808, 0.7904, 0.9309], ["Dy", 0.0896, 0.1629, 0.9308], ["O", 0.9764, 0.9825, 0.9622], ["O", 0.8317, 0.6626, 0.6382], ["Dy", 0.0115, 0.1486, 0.6643], ["La", 0.667, 0.9167, 0.9361], ["O", 0.2104, 0.6055, 0.8463], ["O", 0.6736, 0.3168, 0.6389], ["O", 0.9915, 0.979, 0.6377], ["O", 0.6983, 0.6774, 0.798], ["O", 0.5241, 0.9473, 0.9053], ["O", 0.0433, 0.414, 0.721], ["O", 0.3336, 0.5003, 0.6943], ["La", 0.6868, 0.9696, 0.8081], ["La", 0.7223, 0.7204, 0.8632], ["O", 0.6948, 0.6787, 0.6963], ["O", 0.5147, 0.0009, 0.9646], ["O", 0.3554, 0.0225, 0.8536], ["O", 0.8198, 0.665, 0.9647], ["La", 0.4525, 0.9043, 0.7397], ["Dy", 0.2561, 0.6512, 0.7987], ["O", 0.9499, 0.0553, 0.8355], ["O", 0.3387, 0.663, 0.6392], ["O", 0.1636, 0.3482, 0.9612]]}, "definitions": "The barrier for holes is the channel's valence edge less the insulator's, and that for electrons is the insulator's conduction edge less the channel's. By our own rule, the glass's valence edge passes over one filled level for every 20 anions, which in oxides usually puts it 0.2 to 0.7 eV under the highest, and with nitrogen can put it further. Its conduction edge passes over up to as many empty levels that are spread over fewer than ten atoms.", "notes_on_the_results": {"caveats": ["Half or more of this design's stacks partly crystallised, so its mean barriers aren't those of a wholly amorphous insulator."]}, "run_times": ["r²SCAN and HSE06 on the channel's crystal in our DFT code (8 atoms): 8 s on 16 vCPUs (Intel Xeon).", "melt, quench and vibrations of the glass with PET-MAD, 6 runs (100 atoms): 828 to 2,396 s each on 4 vCPUs (AMD EPYC, Intel Xeon).", "r²SCAN relaxation of the glass in our DFT code, 6 runs (100 atoms): 415 to 586 s each on 16 vCPUs (AMD EPYC, Intel Xeon).", "levels of the glass in our DFT code, once with HSE06 and twice with dielectric-dependent PBE0, 6 runs (100 atoms): 268 to 704 s each on 16 vCPUs (AMD EPYC, Intel Xeon).", "melt and quench of the insulator on the channel with PET-MAD, 10 runs (270 atoms): 791 to 1,910 s each on 16 vCPUs (AMD EPYC, Intel Xeon).", "r²SCAN relaxation of the stack in our DFT code, 10 runs (366 atoms): 298 to 486 s each on 16 vCPUs (AMD EPYC, Intel Xeon)."]}